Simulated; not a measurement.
{"film": "amorphous In–Ga–Zn oxide (In:Ga:Zn = 1:2:1)", "defect": "one added H", "method": "Plane-wave PAW DFT in VASP 6.6.1, with the potentials In_d, Ga_d_GW, Zn, O and H, at 450 eV, in a periodic amorphous cell of about 72 metal atoms, made self-consistent at the one k-point (¼, ¼, ¼). Each run begins with a rough one in PBEsol, which in a charged cell gives a BRMIX warning, as it starts from neutral atoms. Every run is a single point at a structure that r²SCAN relaxed in our DFT code, in a cell that a learned potential had quenched. A defect's structure is a minimum from a search about one site. It needn't be the lowest there, nor its charge the stable one. The cell has one defect for about 100 O, and a uniform background cancels any charge. Its O are matched to the perfect film's by the least movement, which also names any vacant site, and a distance from the defect is from the nearest of that site and its H. r²SCAN and LAK are meta-GGAs, and HSE06 is a screened hybrid. A quadrupole coupling, as NMR sees it, is C_Q = eQV_zz/h, where V_zz is the largest principal value in size of the electric field gradient at the nucleus, with the atoms at rest and no spin. η is that tensor's asymmetry, from 0 to 1, and near 1 the sign of C_Q means little. Q is 2.85783 for ²H, −25.58 for ¹⁷O, 772 for ¹¹⁵In, 107 for ⁷¹Ga and 122 for ⁶⁷Zn, in mb (Pyykkö, Mol. Phys. 116, 1328, 2018), the last good to 8%. The cores are frozen, so their polarisation is left out. The atoms described are any H, any hydroxyl's O, the nearest metal to any H on metal and, where electrons are trapped, the nearby metal or pair of metals whose spheres gain most s electrons in r²SCAN. Beside an H, those must also match the metals that hold the electrons in our DFT code. If that leaves no O or no metal, the most changed one is added, which is that within 4 Å whose 1s level the defect moves most, up or down. In, Ga and Zn count as bonded to O within 2.65, 2.35 and 2.5 Å, and to H within 2.45, 2.2 and 2.25, and H to O within 1.3.", "film's_making": "The film is modelled by 8 cubic, periodic and stoichiometric cells of 171 atoms, with no surface and no hydrogen of their own. A learned potential cooled each from a melt, at 10 K/ps from 1,900 to 700 K, at no pressure. r²SCAN relaxed the cells to zero pressure, though a cube keeps a shear stress of about 1 GPa, and aged them: it put a vacancy (neutral, and +2) or a proton at each O, or a hydride beside each metal atom, relaxed, undid that and relaxed again, and kept any form that was over 0.04 eV lower with no O–O or metal–metal bond. A wider search can still find lower ones. A sputtered or ALD film isn't made so, and its structure may differ.", "known_errors": "Against PySCF's r²SCAN with all electrons in 11 small molecules, the gradients at In, Ga and Zn were on average 10 to 12% too small with the usual potentials, and 2 to 4% with semicore ones, which free the next s and p shells. With either they were about 4% too small at O, and 3% too large at H. In four cells of amorphous InGaZnO₄, semicore potentials raised In's by 10%, Ga's by 9% and Zn's by 4%. No value here is corrected for that. In five defects' cells with the usual potentials, a cutoff of 600 eV or four k-points moved an element's in r²SCAN by under 1% on average. No larger cell was tried, and no second code has repeated a film.", "lab_check": "Against seven measured couplings of Zn, Ga and O in crystalline oxides and hydroxides, r²SCAN's median miss was 20%, which misses our bar of 15%, LAK's 20% and HSE06's 18%. r²SCAN's were 20 to 26% too small at three Ga, 43% at the one Zn, and up to 17% too large at three O. With semicore potentials, which we tried afterwards, its median miss was 18%. We found none at In or H, or in a film.", "series": "Quadrupole couplings: added H atoms in amorphous In–Ga–Zn oxide (In:Ga:Zn = 1:2:1)", "cell": {"name": "cell 1, site 142", "atoms_with_no_defect": "In18 Ga36 Zn18 O99", "side_Å": 12.86, "film's_density_g/cm³": 5.66}, "charge": "−1", "hydrogen_is": "a hydroxyl", "atoms_within_4_Å_of_the_defect_or_described_below,_by_their_numbers_in_this_cell,_xyz_in_Å": "H 171: 0.00 0.00 0.00; O 106: -0.15 -0.50 0.86; O 94: 0.04 0.15 -1.55; Ga 47: 1.22 0.08 1.98; O 124: 2.29 0.48 0.26; In 15: -0.29 -2.03 -1.25; Ga 33: 1.81 0.56 -1.77; Zn 54: -1.43 1.30 -1.75; In 7: -2.27 -0.69 1.14; O 84: -2.82 0.84 -0.24; O 170: -2.30 -1.91 -0.54; O 156: 0.92 1.84 2.47; O 162: -2.11 1.16 2.34; O 122: 2.45 -1.20 -2.22; O 142: 2.03 2.51 -1.45; O 108: -1.30 3.14 -1.05; O 96: 0.48 -1.00 3.56; In 14: -2.54 2.71 0.68; O 140: 2.72 -0.85 2.58; O 126: -1.14 -1.75 -3.23; O 88: -1.90 -2.23 2.55; Ga 18: -0.78 2.31 3.08; Ga 36: 3.43 1.97 0.02", "about_this_form": ["Its H is bonded as at charge +1, and metals nearby trap the two further electrons. Except in Ga-rich films with no In, such forms nearly always lie over their site's form at +1 in HSE06, even with the Fermi level at the conduction edge.", "The film doesn't go back once this defect is undone, so its changes include a lasting rearrangement."], "nuclei": [{"nucleus": "²H of atom 171", "is": "a hydroxyl's H", "neighbours_(and_how_many_O_each_metal_has)": "nearest O at 1.006 and 1.55 Å; its O has Ga at 1.86 Å (5 O), In at 2.14 Å (6 O), In at 2.61 Å (4 O)", "C_Q_MHz": {"r²SCAN": 0.172, "LAK": 0.168, "HSE06": 0.172}, "η": {"r²SCAN": 0.07, "LAK": 0.08, "HSE06": 0.07}}, {"nucleus": "¹⁷O of atom 106", "is": "a hydroxyl's O", "neighbours_(and_how_many_O_each_metal_has)": "Ga at 1.86 Å (5 O), In at 2.14 Å (6 O), In at 2.61 Å (4 O); H at 1.006 Å", "from_the_defect_Å": 1.01, "in_the_perfect_film": "Ga at 1.80 Å (4 O), In at 2.14 Å (6 O), In at 2.15 Å (5 O)", "moved_from_there_Å": 0.16, "in_the_perfect_film_in_r²SCAN": {"C_Q_MHz": 5.56, "η": 0.87}, "C_Q_MHz": {"r²SCAN": 4.39, "LAK": 4.33, "HSE06": 4.57}, "η": {"r²SCAN": 0.67, "LAK": 0.81, "HSE06": 0.61}}, {"nucleus": "¹¹⁵In of atom 15", "is": "a metal with a share of the trapped electrons", "neighbours": "O at 2.14, 2.17, 2.23 and 2.61 Å; nearest metal Zn at 2.66 Å", "from_the_defect_Å": 2.4, "in_the_perfect_film": "O at 2.05, 2.11, 2.12, 2.13 and 2.15 Å; nearest metal In at 3.09 Å", "moved_from_there_Å": 0.65, "s_electrons_gained_in_r²SCAN": 0.21, "in_the_perfect_film_in_r²SCAN": {"C_Q_MHz": 75, "η": 0.65}, "C_Q_MHz": {"r²SCAN": -370, "LAK": -381, "HSE06": -392}, "η": {"r²SCAN": 0.36, "LAK": 0.35, "HSE06": 0.34}}], "other_atoms_within_4_Å": {"columns": "the atom (and its neighbours), its distance from the defect in Å, C_Q in MHz in the perfect film in r²SCAN, the same here in r²SCAN, LAK and HSE06, and η here in r²SCAN", "rows": ["O 94 (InGaZn) 1.55 6.06 4.32 3.98 4.49 0.26", "Ga 47 (5 O, was 4 O) 2.33 18.6 15.5 15.7 15.8 0.77", "O 124 (Ga3, was Ga2Zn) 2.36 5.56 3.99 3.80 4.11 0.49", "Ga 33 (5 O, was 4 O) 2.59 17.8 11.6 11.8 12.1 0.22", "Zn 54 (4 O, was 5 O) 2.60 31.9 29.9 30.6 30.4 0.28", "In 7 (6 O) 2.63 64 119 119 126 0.30", "O 84 (In2GaZn) 2.96 3.35 2.35 2.21 2.48 0.66", "O 170 (In3) 3.04 4.99 5.14 4.75 5.46 0.51", "O 156 (InGa2) 3.21 6.15 5.69 5.22 5.98 0.18", "O 162 (In3Ga) 3.36 -2.66 -2.73 -2.60 -2.80 0.67", "O 122 (Ga2Zn, was InZn2) 3.52 3.89 5.26 4.93 5.44 0.32", "O 142 (In2Ga2, was InGa2) 3.54 5.00 -3.48 -3.31 -3.67 0.46", "O 108 (In2GaZn) 3.56 -2.52 -1.46 -1.42 -1.55 0.81", "O 96 (Ga3) 3.73 5.09 5.29 4.92 5.45 0.43", "In 14 (6 O) 3.78 228 252 251 264 0.75", "O 140 (Ga3) 3.84 5.29 4.29 3.85 4.55 0.47", "O 126 (InGa2) 3.85 5.33 -5.14 -4.90 -5.28 0.95", "O 88 (InGa2Zn) 3.89 -2.25 -1.74 -1.70 -1.80 0.60", "Ga 18 (4 O) 3.92 20.6 -19.2 -19.4 -20.0 0.80", "Ga 36 (5 O, was 4 O) 3.95 30.8 -20.2 -20.4 -21.0 0.37"]}, "run_times": ["r²SCAN ground state, with core levels and field gradients, in VASP, 2 runs (171 to 172 atoms): 694 to 1,004 s each on 16 vCPUs (AMD EPYC).", "LAK ground state, with core levels and field gradients, in VASP (172 atoms): 635 s on 16 vCPUs (Intel Xeon).", "HSE06 ground state, with core levels and field gradients, in VASP (172 atoms): 4,432 s on 16 vCPUs (AMD EPYC)."]}